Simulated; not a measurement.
{"formula": "Na2Sc2ThTe6", "space_group": "C2/m", "property": "orbital make-up of the electronic states", "method": {"name": "r²SCAN+rVV10, with Löwdin's projections of the states", "program": "our DFT code", "known_error": "In our tests on 61 crystals, our DFT code and VASP agreed within 0.05 eV on a centre and 1 point on a share nine times in ten, but another choice of orbitals often changes a share by 10 to 60% of itself, and typically moves a centre by 0.1 eV, or by 0.3 for an early metal's d and 0.7 for a metal's p."}, "notes": ["Our DFT code projects the states on free atoms' orbitals, made orthogonal by Löwdin's method, and our own script averages over energy, so counts and shares are approximate.", "A shell's centre is the mean energy of the middle 80% of its filled states, over all its element's atoms, and its marks are the means around their 10% and 90% points. Its count includes its share of the bonds, so a formally empty shell has one too.", "Energies are from the valence-band top, and states are counted down to −12 eV, or −17 for Sc 3d, Th 6d, Te 5s and Te 5p. A shell may have gaps between its marks, so its centre is a mean and needn't be a level. Weight in a distant band can pull a mark far out, and the centre too.", "The shares of the highest filled and the lowest empty state are means over any states that are degenerate with them. Those within 0.3 eV can differ, since a flatter band nearby can outweigh that state.", "In reality the 5f states of Th are much changed by spin–orbit coupling and by correlation, which are left out, so their figures are only a rough guide.", "The rest of the states lies in shells that aren't named, such as most elements' outer s, or in no orbital, as between the atoms. Most metals' empty p shells aren't projected on, so their neighbours' counts and shares take in part of that weight.", "The d shells of Sc and Th are wide enough to take in part of the neighbours' states, so their weight in the filled states can be too high.", "The f shell of Th is empty in the free atom, so its count is mixed in from other states, and its weight in the filled states depends much on the projection.", "These states are calculated without spin–orbit coupling, which would split Te 5p, Th 5f and Th 6d.", "The remaining notes are on the crystal's structure and ground state.", "The gap in r²SCAN+rVV10 is typically 20 to 30% too narrow, by our tests.", "With spin–orbit coupling a gap in r²SCAN+rVV10 is usually too narrow, so it needn't be nearer the real one than the gap without."], "structure": {"cell": {"a": 7.391, "b": 12.898, "c": 7.807, "beta": 107.99}, "sites": [["Na", "4g", 0, 0.1599, 0], ["Sc", "4h", 0, 0.3327, 0.5], ["Th", "2c", 0, 0, 0.5], ["Te", "4i", 0.2791, 0, 0.2694], ["Te", "8j", 0.2499, 0.1744, 0.7303]], "relaxed_in": "r²SCAN+rVV10", "starting_structure": "a calculated one from the Alexandria database"}, "values": {"filled_shells": {"Sc 3d": {"electrons_per_atom": 1.6, "centre_eV": -1.9, "lower_mark_eV": null, "upper_mark_eV": -1.0}, "Th 6d": {"electrons_per_atom": 2.4, "centre_eV": null, "lower_mark_eV": null, "upper_mark_eV": -1.2}, "Th 5f": {"electrons_per_atom": 0.6, "centre_eV": -1.13, "lower_mark_eV": -3.7, "upper_mark_eV": -0.3}, "Te 5s": {"electrons_per_atom": 1.8, "centre_eV": -10.3, "lower_mark_eV": -10.7, "upper_mark_eV": -9.3}, "Te 5p": {"electrons_per_atom": 4.7, "centre_eV": -1.88, "lower_mark_eV": -3.2, "upper_mark_eV": -0.7}}, "shares_within_0.3_eV_of_the_valence_band_top_percent": {"Te 5p": 85, "Th 5f": 9, "Sc 3d": 2, "Th 6d": 2, "the rest": 2}, "shares_within_0.3_eV_of_the_conduction_band_bottom_percent": {"Sc 3d": 59, "Th 6d": 22, "Te 5p": 8, "Th 5f": 2, "Te 5s": 1, "the rest": 8}, "shares_of_the_highest_filled_state_percent": {"Te 5p": 86, "Th 5f": 12, "the rest": 1}, "shares_of_the_lowest_empty_state_percent": {"Sc 3d": 56, "Th 6d": 28, "Te 5p": 8, "Te 5s": 1, "the rest": 8}}, "ground_state": {"method": "r²SCAN+rVV10", "program": "our DFT code", "energy_above_hull_meV_per_atom": 24, "magnetic_order": "none"}, "notes_on_the_results": {"notes": ["Part of Th 6d lies far down, among the s bands, which pull its lower mark down to −9.6 eV, and can pull its centre too, which comes out at −2.96 eV, so neither is given as a value.", "Part of Sc 3d lies far down, among the s bands, which pull its lower mark down to −6.2 eV, so that isn't given as a value."]}, "run_times": {"this_property": ["Our DFT code, r²SCAN+rVV10 single point with density of states (11 atoms, 4×4×4 k-mesh, 648-point k-mesh for the density of states): 24 s on 16 vCPUs (AMD EPYC)."]}}